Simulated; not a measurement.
{"formula": "Mn2Al3", "space_group": "P4_132", "property": "shifts of the vibrations at Γ with pressure", "method": {"name": "harmonic modes at Γ, from force constants by displacements in r²SCAN, in cells with 2% less and more volume, with the shape and atoms relaxed, in the same magnetic order", "program": "The DFT code, with our own scripts for the modes and their slopes", "known_error": "In our only test on a metal, Sb, the slope was nearly twice the measured one, while in 14 insulators without moments, half of 62 measured slopes, all under 10 cm⁻¹ per GPa, were met within 0.4."}, "notes": ["A Grüneisen parameter is −d ln ν/d ln V, and a slope is that times the frequency over the bulk modulus, both at zero pressure and 0 K.", "In our tests, two codes' Grüneisen parameters differed by up to 0.15 for lines above 170 cm⁻¹, and mostly by up to 0.4 for those from 90 to 150, and none under 90 was compared. For a line near 90 cm⁻¹ that pressure softens fast, they were −5.9 and −4.4.", "The magnetic order lowers the symmetry, and so splits some lines. Their means are given.", "The k-points can move a metal's low modes far: in our tests a denser mesh raised one by half in one metal, and made a large imaginary one real in another.", "The remaining notes are on the crystal's structure and ground state.", "r²SCAN can give a metal moments that are too large, or that the real one lacks, and can choose the wrong order."], "caution": "Some of these results are doubtful; see the notes after them.", "values": {"highest_mode_slope_cm-1_per_GPa": 7.0, "highest_mode_gruneisen_parameter": 1.65, "least_gruneisen_parameter_of_modes_from_50_cm-1": 1.0, "modes": [{"frequency_cm-1": 141, "symmetry": "T1", "allowed_in": "infrared", "gruneisen_parameter": 1.0, "slope_cm-1_per_GPa": 1.7, "kinetic_energy_and_motion": "Al 77%, Mn 23%"}, {"frequency_cm-1": 143, "symmetry": "E", "allowed_in": "Raman", "gruneisen_parameter": 2.1, "slope_cm-1_per_GPa": 3.5, "kinetic_energy_and_motion": "Mn 93%"}, {"frequency_cm-1": 154, "symmetry": "A2", "allowed_in": "neither Raman nor infrared", "gruneisen_parameter": 1.9, "slope_cm-1_per_GPa": 3.4, "kinetic_energy_and_motion": "Mn 86%"}, {"frequency_cm-1": 167, "symmetry": "A1", "allowed_in": "Raman", "gruneisen_parameter": 1.9, "slope_cm-1_per_GPa": 3.9, "kinetic_energy_and_motion": "Mn 89%"}, {"frequency_cm-1": 168, "symmetry": "T1", "allowed_in": "infrared", "gruneisen_parameter": 1.8, "slope_cm-1_per_GPa": 3.5, "kinetic_energy_and_motion": "Mn 82%, Al 18%"}, {"frequency_cm-1": 189, "symmetry": "T2", "allowed_in": "Raman", "gruneisen_parameter": 1.31, "slope_cm-1_per_GPa": 3.0, "kinetic_energy_and_motion": "Mn 62%, Al 38%"}, {"frequency_cm-1": 192, "symmetry": "T1", "allowed_in": "infrared", "gruneisen_parameter": 1.49, "slope_cm-1_per_GPa": 3.4, "kinetic_energy_and_motion": "Mn 82%, Al 18%"}, {"frequency_cm-1": 211, "symmetry": "E", "allowed_in": "Raman", "gruneisen_parameter": 1.25, "slope_cm-1_per_GPa": 3.1, "kinetic_energy_and_motion": "Al 85%, Mn 15%"}, {"frequency_cm-1": 213, "symmetry": "T2", "allowed_in": "Raman", "gruneisen_parameter": 1.73, "slope_cm-1_per_GPa": 4.4, "kinetic_energy_and_motion": "Mn 79%, Al 21%"}, {"frequency_cm-1": 220, "symmetry": "A2", "allowed_in": "neither Raman nor infrared", "gruneisen_parameter": 1.46, "slope_cm-1_per_GPa": 3.8, "kinetic_energy_and_motion": "Al 86%"}, {"frequency_cm-1": 226, "symmetry": "T1", "allowed_in": "infrared", "gruneisen_parameter": 1.47, "slope_cm-1_per_GPa": 4.0, "kinetic_energy_and_motion": "Al 59%, Mn 41%"}, {"frequency_cm-1": 228, "symmetry": "T2", "allowed_in": "Raman", "gruneisen_parameter": 1.63, "slope_cm-1_per_GPa": 4.4, "kinetic_energy_and_motion": "Al 67%, Mn 33%"}, {"frequency_cm-1": 243, "symmetry": "E", "allowed_in": "Raman", "gruneisen_parameter": 1.63, "slope_cm-1_per_GPa": 4.7, "kinetic_energy_and_motion": "Al 78%, Mn 22%"}, {"frequency_cm-1": 248, "symmetry": "T2", "allowed_in": "Raman", "gruneisen_parameter": 1.53, "slope_cm-1_per_GPa": 4.5, "kinetic_energy_and_motion": "Mn 78%, Al 22%"}, {"frequency_cm-1": 256, "symmetry": "E", "allowed_in": "Raman", "gruneisen_parameter": 1.33, "slope_cm-1_per_GPa": 4.0, "kinetic_energy_and_motion": "Al 51%, Mn 49%"}, {"frequency_cm-1": 256, "symmetry": "T1", "allowed_in": "infrared", "gruneisen_parameter": 1.61, "slope_cm-1_per_GPa": 4.9, "kinetic_energy_and_motion": "Al 97%"}, {"frequency_cm-1": 293, "symmetry": "T2", "allowed_in": "Raman", "gruneisen_parameter": 1.54, "slope_cm-1_per_GPa": 5.3, "kinetic_energy_and_motion": "Al 57%, Mn 43%"}, {"frequency_cm-1": 304, "symmetry": "T2", "allowed_in": "Raman", "gruneisen_parameter": 1.8, "slope_cm-1_per_GPa": 6.5, "kinetic_energy_and_motion": "Al 97%"}, {"frequency_cm-1": 306, "symmetry": "T1", "allowed_in": "infrared", "gruneisen_parameter": 1.46, "slope_cm-1_per_GPa": 5.3, "kinetic_energy_and_motion": "Al 95%"}, {"frequency_cm-1": 317, "symmetry": "E", "allowed_in": "Raman", "gruneisen_parameter": 1.37, "slope_cm-1_per_GPa": 5.2, "kinetic_energy_and_motion": "Al 80%, Mn 20%"}, {"frequency_cm-1": 349, "symmetry": "T1", "allowed_in": "infrared", "gruneisen_parameter": 1.54, "slope_cm-1_per_GPa": 6.4, "kinetic_energy_and_motion": "Al 94%"}, {"frequency_cm-1": 353, "symmetry": "A2", "allowed_in": "neither Raman nor infrared", "gruneisen_parameter": 1.34, "slope_cm-1_per_GPa": 5.6, "kinetic_energy_and_motion": "Al 100%"}, {"frequency_cm-1": 354, "symmetry": "A1", "allowed_in": "Raman", "gruneisen_parameter": 1.85, "slope_cm-1_per_GPa": 7.8, "kinetic_energy_and_motion": "Al 89%"}, {"frequency_cm-1": 356, "symmetry": "T2", "allowed_in": "Raman", "gruneisen_parameter": 1.65, "slope_cm-1_per_GPa": 7.0, "kinetic_energy_and_motion": "Al 98%"}], "bulk_modulus_GPa": 84}, "structure": {"cell": {"a": 6.538}, "sites": [["Mn", "8c", 0.0638, 0.0638, 0.0638], ["Al", "12d", 0.125, 0.2011, 0.4511]], "relaxed_in": "r²SCAN", "starting_structure": "a calculated one from the Materials Project"}, "ground_state": {"method": "r²SCAN", "program": "dft", "energy_above_hull_meV_per_atom": 92, "magnetic_order": "antiferromagnetic"}, "notes_on_the_results": {"notes": ["If it's really a metal, free electrons largely hide the infrared lines.", "A separate calculation of its harmonic spectrum, by frozen waves, found no imaginary mode at its own wavevectors.", "The remaining notes are on the crystal's structure and ground state.", "In its magnetic order, a distortion strains the crystal by up to 0.9% and shifts atoms by up to 0.04 Å, which is averaged out in the structure that is given."]}, "run_times": {"this_property": ["r²SCAN relaxation in a fixed cell, 6 runs (40 atoms, 160 k-points, spin-polarised): from 92 s (2 steps) to 2.7 min (5 steps) on 16 vCPUs (AMD EPYC), summing to 12 min.", "r²SCAN finite-difference Γ-point phonons with their ground state, 3 runs (40 atoms, 160 k-points, spin-polarised): 6.8 to 8.0 h each on 16 vCPUs (AMD EPYC), summing to 22 h.", "Together these used 356 vCPU-hours."]}}